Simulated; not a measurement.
{"formula": "Dy2Mn12P7", "space_group": "P-6", "property": "Bader charges", "method": {"name": "r²SCAN, with Bader's analysis of the density", "program": "our DFT code", "known_error": "In our tests on ten compounds of lanthanides with 4f in the core, our DFT code's charge on the lanthanide was 0.03 to 0.08 e higher than VASP's, and no other element's differed by more."}, "notes": ["Sites are numbered by element in the order of the structure's list, and are given only where an element's atoms differ by 0.05 e or more.", "A Bader charge is not an oxidation state: in a salt it's usually smaller, and in an alloy it also counts how the atoms share the space.", "Our own script averages the atoms' charges, and gives any maximum of the density on a bond between two like atoms of a non-metal or metalloid to those atoms.", "Electrons between the atoms, as in an electride, count as an atom's unless the density has a maximum there.", "The remaining notes are on the crystal's structure and ground state.", "Dy is calculated as trivalent, with its 4f electrons held in the core, so their moment and levels are left out. Its PAW file is pslibrary's, regenerated with an added f projector that was set by agreement with VASP.", "r²SCAN can give a metal moments that are too large, or that the real one lacks, and can choose the wrong order.", "r²SCAN's large moments on Mn made several metals' volumes over 5% too large in our tests."], "caution": "The crystal's structure or ground state is in some doubt; see the notes after the results.", "structure": {"cell": {"a": 9.639, "c": 3.673}, "sites": [["Dy", "1a", 0, 0, 0], ["Dy", "1d", "1/3", "2/3", 0.5], ["Mn", "3j", 0.0986, 0.3821, 0], ["Mn", "3j", 0.3917, 0.2178, 0], ["Mn", "3k", 0.0511, 0.7645, 0.5], ["Mn", "3k", 0.5356, 0.1046, 0.5], ["P", "1e", "2/3", "1/3", 0], ["P", "3j", 0.0833, 0.6209, 0], ["P", "3k", 0.2485, 0.0445, 0.5]], "relaxed_in": "r²SCAN", "starting_structure": "a calculated one from the Materials Project"}, "values": {"mean_charges_e": {"Dy": 1.57, "Mn": 0.58, "P": -1.45}, "charges_of_unlike_sites_e": {"Mn1": 0.53, "Mn2": 0.51, "Mn3": 0.46, "Mn4": 0.83, "P1": -1.29, "P2": -1.47, "P3": -1.48}, "mean_basin_volumes_Å3": {"Dy": 15.1, "Mn": 11.4, "P": 18.3}}, "ground_state": {"method": "r²SCAN", "program": "our DFT code", "energy_above_hull_meV_per_atom": 0, "magnetic_order_without_4f_moments": "antiferromagnetic"}, "notes_on_the_results": {"notes": ["The remaining notes are on the crystal's structure and ground state.", "A non-collinear magnetic order, of which none was calculated, is likely to be lower.", "In its magnetic order, a distortion strains the crystal by up to 0.3% and shifts atoms by up to 0.04 Å, which is averaged out in the structure that is given."]}, "run_times": {"this_property": ["Our DFT code, r²SCAN single point with Bader charges (42 atoms, 160 k-points, spin-polarised): 15 min on 16 vCPUs (AMD EPYC)."]}}